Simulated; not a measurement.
{"formula": "GdBiOSe2", "space_group": "P4/nmm", "property": "magnetocrystalline anisotropy and orbital moments", "method": {"name": "r²SCAN with spin–orbit coupling, in the projected form, by second variation, and then self-consistently", "program": "dft", "known_error": "On insulators of Gd and Eu in our tests, the results that passed our checks missed the measured anisotropy by up to 0.4 meV for each such atom. r²SCAN has no unique form for spins that can tilt. On 60 random magnets with small cells, in the DFT code but with older PAW data and coarser k-meshes, the spin–orbit part in its multicollinear form, which we trust less, differed from the projected form's by a median of 21%, and had the other sign for 6."}, "notes": ["In the calculated order, spins are opposed in all of the Gd–Gd pairs at 3.61 Å and in none at 4.02 Å. The real crystal's pattern can be another.", "A half-filled f shell has next to no orbital moment, so its own anisotropy is small. In our tests on gadolinium and on compounds of it and of europium, the results that passed our checks missed the measured anisotropy by up to 0.4 meV for each such atom in insulators, in r²SCAN, and by up to 1.8 in metals, in PBEsol.", "The anisotropy is for 0 K, and includes the dipolar energy. We haven't tested the orbital moments against measurements.", "The remaining notes are on the crystal's structure and ground state.", "The ground state's two gaps alone don't show whether spin–orbit coupling has inverted the bands.", "Without spin–orbit coupling, the gap in r²SCAN+rVV10 of a compound of Pb, Bi or Po can be far wider than the real one, as it is in PbTe and Bi₂Te₃.", "With spin–orbit coupling a gap in r²SCAN+rVV10 is usually too narrow, unless the bands are inverted, so it needn't be nearer the real one than the gap without.", "r²SCAN+rVV10 can choose the wrong magnetic order, or give one to a crystal that really has none."], "structure": {"origin_choice": 2, "cell": {"a": 4.017, "c": 14.632}, "sites": [["Gd", "2c", 0.25, 0.25, 0.0762], ["Bi", "2c", 0.25, 0.25, 0.6388], ["O", "2a", 0.75, 0.25, 0], ["Se", "2c", 0.25, 0.25, 0.4003], ["Se", "2c", 0.25, 0.25, 0.8192]], "relaxed_in": "r²SCAN+rVV10", "starting_structure": "a calculated one from the Open Quantum Materials Database"}, "values": {"anisotropy_constant_MJ_per_m3": 0.23, "anisotropy_energy_meV_per_magnetic_atom": 0.17, "easy_axis": "c", "direction_is_clear_of_the_known_error": false, "orbital_moments_μB": {"spins along c": {"Gd": 0.018}, "spins along a": {"Gd": 0.015}}}, "ground_state": {"method": "r²SCAN+rVV10", "program": "dft", "energy_above_hull_meV_per_atom": 40, "magnetic_order": "antiferromagnetic"}, "notes_on_the_results": {"notes": ["Spin–orbit coupling is added to the collinear state by second variation, and then self-consistently. In r²SCAN the spin moments within atomic spheres are Gd ±6.86 μB. Without spin–orbit coupling, and on a rough k-mesh, the gap is about 1.0 eV. With the coupling, the narrowest in the self-consistent runs is 0.48 eV.", "The easy axis comes out as c. Spins at right angles to it, along a, cost 0.167 meV per magnetic atom more, so K = 0.227 MJ/m³. K is less than semilocal functionals can miss by for half-filled f shells, so which direction is easier isn't settled.", "In meV per magnetic atom, the energy along a less that along c is made of +0.368 from spin–orbit coupling in second variation, −0.018 from making it self-consistent and −0.182 from the dipolar fields between the atoms (without a sample's shape). Half the change in each element's spin–orbit energy is Gd +0.204, Bi +0.066, O +0.007, Se +0.056. That splits what two elements cause together equally between them, and would add up to the first part if second order were exact.", "Orbital moments are means over a site's atoms, projected on orthogonalised (Löwdin) atomic orbitals, in second variation, and positive where parallel to the atom's spin.", "The dipolar part is summed over the spin density of the run without spin–orbit coupling. It leaves out each atom's field on itself, taking an atom to be all the points that lie nearest to it. With touching spheres as the atoms, it would be −0.181 meV per magnetic atom, in place of −0.182.", "In its projected form, r²SCAN sees the spin density only along the direction that is being tested, so a tilt of the spins away from that direction has no exchange field.", "The finest k-mesh has 784 points, with a smearing of 0.05 eV. The directions are compared by their free energies at that smearing. The PAW data and the cutoff, of 594 eV, are the defaults of the DFT code."]}, "run_times": {"this_property": ["r²SCAN single point (10 atoms, 98 k-points, spin-polarised): 18 s on 16 vCPUs (Intel Xeon).", "NumPy and SciPy, dipolar sum over the spin density: 6 s on 16 vCPUs (Intel Xeon).", "r²SCAN single point with force-theorem magnetic anisotropy, continued from the converged state, 2 runs (10 atoms, 98 k-points, spin-polarised): 51 s and 2.1 min (784-point k-mesh for the non-self-consistent bands) on 16 vCPUs (Intel Xeon).", "r²SCAN+SOC single point, 2 runs (10 atoms, 784 k-points, non-collinear): 3.1 to 8.0 min each on 16 vCPUs (Intel Xeon).", "Together these used 3.8 vCPU-hours."]}}